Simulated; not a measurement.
{"formula": "Cu3Ni4NbO12", "space_group": "Cm", "property": "band gap", "method": {"name": "HSE06, without phonons or spin–orbit coupling", "program": "dft", "known_error": "In our tests HSE06 and r²SCAN disagreed on which magnets are half-metals, as on Co₂MnSi and Co₂FeSi, and we have no test of one spin's gap against measurement."}, "notes": ["HSE06 exaggerates a metal's splitting of the spins, and can make a half-metal of one that really has no such gap, or no moments.", "The calculation keeps the crystal's symmetry, so it could miss a gap that needs orbitals or charges to order, or atoms to pair.", "The remaining notes are on the crystal's structure and ground state.", "r²SCAN binds monovalent Cu in oxides too weakly against divalent Cu and the metal, by about 0.1 eV for each Cu atom in our test against measurement. So it makes Cu₂O unstable against CuO and Cu, though the real one is stable.", "r²SCAN+U can choose the wrong magnetic order, or give one to a crystal that really has none."], "caution": "The crystal's structure or ground state is in some doubt; see the notes after the results.", "structure": {"cell": {"a": 10.15, "b": 7.044, "c": 7.239, "beta": 133.8}, "sites": [["Cu", "2a", 0, 0, 0], ["Cu", "2a", 0.0122, 0, 0.5149], ["Cu", "2a", 0.5021, 0, 0.5104], ["Ni", "4b", 0.2486, 0.2605, 0.4953], ["Ni", "4b", 0.2577, 0.2526, 0.0174], ["Nb", "2a", 0.4519, 0, 0.9213], ["O", "2a", 0.3274, 0, 0.5351], ["O", "2a", 0.3527, 0, 0.1445], ["O", "2a", 0.6488, 0, 0.8783], ["O", "2a", 0.6907, 0, 0.5314], ["O", "4b", 0.0015, 0.2088, 0.8398], ["O", "4b", 0.0045, 0.2115, 0.1621], ["O", "4b", 0.2136, 0.1638, 0.7145], ["O", "4b", 0.3322, 0.3246, 0.3354]], "relaxed_in": "r²SCAN+U (U = 2.4 eV on Ni)", "starting_structure": "a calculated one from the Open Quantum Materials Database"}, "values": {"band_gap_eV": 0.0, "gap_of_one_spin_eV": 2.52, "sizes_of_the_largest_moments_within_atomic_spheres_μB": {"Ni": 1.32, "Cu": 0.61, "O": 0.1}}, "ground_state": {"method": "r²SCAN+U", "program": "dft", "energy_above_hull_meV_per_atom": 153, "band_gap_eV": 0.0, "magnetic_order": "ferromagnetic"}, "notes_on_the_results": {"notes": ["It is a half-metal in HSE06: the minority spin has a gap of 2.52 eV, with the Fermi level about 1.3 eV above the gap's lower edge.", "In r²SCAN+U it is a half-metal too.", "The remaining notes are on the crystal's structure and ground state.", "The crystal's relaxation moved far from the starting structure.", "The crystal's relaxation began in space group Im-3 with 20 atoms in the primitive cell, and didn't keep that symmetry.", "The crystal comes out as a metal with its U, which suits insulators: a U favours moments, and an order of charges or orbitals that would open a gap can be missed."]}, "run_times": {"this_property": ["HSE06 single point with band energies, 2 runs (20 atoms, 100 k-points, bands at 13 k-points, spin-polarised): 3.0 to 3.4 min each on 16 vCPUs (AMD EPYC).", "PBEsol+U single point, 2 runs (20 atoms, 16 k-points, spin-polarised): 10 s each on 4 vCPUs (AMD EPYC).", "PBEsol+U search for the lowest filling of the orbitals (20 atoms, 16 k-points, spin-polarised, light settings): 50 s on 4 vCPUs (AMD EPYC).", "Together these used 1.8 vCPU-hours."]}}